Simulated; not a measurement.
{"series": "Zn on Al in AlSb", "what_changes": "the dopant's concentration, and with it the shape of its ordered array", "about": "These values are gathered from the members' own records, and the series may have further members that aren't given here. A pair of members is compared in the methods that have both. The methods disagree on it if two put it in opposite orders, each by more than any stated margin, and it's otherwise too close to tell if one is within that margin. Signs are counted likewise. A percentage is null where the mean size is within the margin. Agreement between methods doesn't show that they're right.", "quantities": [{"quantity": "free electrons for each dopant, with holes negative", "methods_and_checks": ["Plane-wave PAW calculations in VASP 6.6.1 (our patched build) of ordered supercells with the undoped lattice, on r²SCAN's structures (with rVV10 in a layered host), with no spin–orbit coupling. Our own script unfolds their bands onto the host's."], "members": [{"member": "1.56% of the Al sites (2.7×10²⁰ cm⁻³)", "r²SCAN": -1.0, "TASK": -1.0, "LAK": -1.0}, {"member": "3.12% of the Al sites (5.4×10²⁰ cm⁻³)", "HSE06": -1.0, "r²SCAN": -1.0, "TASK": -1.0, "LAK": -1.0}, {"member": "6.25% of the Al sites (1.1×10²¹ cm⁻³)", "HSE06": -1.0, "r²SCAN": -1.0, "TASK": -1.0, "LAK": -1.0}], "agreement": {"margin": 0.15, "all methods": {"on_each_member's_sign": {"agree": 3, "disagree": 0}, "on_each_pair's_order": {"agree": 0, "disagree": 0, "too_close_to_tell": 3}}, "TASK against r²SCAN": {"on_each_member's_sign": {"agree": 3, "disagree": 0}, "on_each_pair's_order": {"agree": 0, "disagree": 0, "too_close_to_tell": 3}, "mean_difference": 0.0, "mean_absolute_difference_as_percent_of_the_mean_size": 0.0, "mean_absolute_difference_in_changes_between_members_as_percent_of_their_mean_size": null}, "LAK against r²SCAN": {"on_each_member's_sign": {"agree": 3, "disagree": 0}, "on_each_pair's_order": {"agree": 0, "disagree": 0, "too_close_to_tell": 3}, "mean_difference": 0.0, "mean_absolute_difference_as_percent_of_the_mean_size": 0.0, "mean_absolute_difference_in_changes_between_members_as_percent_of_their_mean_size": null}, "HSE06 against r²SCAN": {"on_each_member's_sign": {"agree": 2, "disagree": 0}, "on_each_pair's_order": {"agree": 0, "disagree": 0, "too_close_to_tell": 1}, "mean_difference": 0.0, "mean_absolute_difference_as_percent_of_the_mean_size": 0.0, "mean_absolute_difference_in_changes_between_members_as_percent_of_their_mean_size": null}}}, {"quantity": "the change in the gap between the host's band edges, at the undoped lattice, in eV", "methods_and_checks": ["Plane-wave PAW calculations in VASP 6.6.1 (our patched build) of ordered supercells with the undoped lattice, on r²SCAN's structures (with rVV10 in a layered host), with no spin–orbit coupling. Our own script unfolds their bands onto the host's. None of these functionals has the carriers' dynamical screening, which narrows a real doped crystal's gap, and only the hybrid has part of their exchange. The gap's narrowing by carriers missed our check: for Si in β-Ga₂O₃ and Zn in GaAs, HSE06 gave only about 12% of that inferred from measurements, and the meta-GGAs about 5%. For 11 isovalent dopants in tetrahedral hosts and In₂O₃, HSE06's change of gap, with the lattice free, always had the measured sign, and a median error of 0.02 eV, or 18% (15 to 34% in the meta-GGAs). It missed our check on the differences between one host's dopants. The array's shape matters. For 147 dopants in two shapes of cell, scaled to one concentration, r²SCAN's change of gap differed by a median of 0.012 eV (28% of it), and for one in ten by over 0.04 eV, or more than its own size. The edges are the host's own, at Γ and at 0.88 of the way from Γ to X, and each is the mean of any states that the dopant splits, at one k-point of the cell. Its own states, a split-off one or another valley may lie further into the gap."], "members": [{"member": "1.56% of the Al sites (2.7×10²⁰ cm⁻³)", "r²SCAN": -0.032, "TASK": -0.039, "LAK": -0.037}, {"member": "3.12% of the Al sites (5.4×10²⁰ cm⁻³)", "HSE06": -0.052, "r²SCAN": -0.036, "TASK": -0.045, "LAK": -0.045}, {"member": "6.25% of the Al sites (1.1×10²¹ cm⁻³)", "HSE06": -0.063, "r²SCAN": -0.046, "TASK": -0.059, "LAK": -0.06}], "agreement": {"margin": 0.01, "all methods": {"on_each_member's_sign": {"agree": 3, "disagree": 0}, "on_each_pair's_order": {"agree": 1, "disagree": 0, "too_close_to_tell": 2}}, "TASK against r²SCAN": {"on_each_member's_sign": {"agree": 3, "disagree": 0}, "on_each_pair's_order": {"agree": 1, "disagree": 0, "too_close_to_tell": 2}, "mean_difference": -0.00967, "mean_absolute_difference_as_percent_of_the_mean_size": 25.4, "mean_absolute_difference_in_changes_between_members_as_percent_of_their_mean_size": null}, "LAK against r²SCAN": {"on_each_member's_sign": {"agree": 3, "disagree": 0}, "on_each_pair's_order": {"agree": 1, "disagree": 0, "too_close_to_tell": 2}, "mean_difference": -0.00933, "mean_absolute_difference_as_percent_of_the_mean_size": 24.6, "mean_absolute_difference_in_changes_between_members_as_percent_of_their_mean_size": null}, "HSE06 against r²SCAN": {"on_each_member's_sign": {"agree": 2, "disagree": 0}, "on_each_pair's_order": {"agree": 0, "disagree": 0, "too_close_to_tell": 1}, "mean_difference": -0.0165, "mean_absolute_difference_as_percent_of_the_mean_size": 40.2, "mean_absolute_difference_in_changes_between_members_as_percent_of_their_mean_size": 10.0}}}, {"quantity": "the change in the gap once the lattice is free, in eV", "methods_and_checks": ["Plane-wave PAW calculations in VASP 6.6.1 (our patched build) of ordered supercells with the undoped lattice, on r²SCAN's structures (with rVV10 in a layered host), with no spin–orbit coupling. Our own script unfolds their bands onto the host's. None of these functionals has the carriers' dynamical screening, which narrows a real doped crystal's gap, and only the hybrid has part of their exchange. The gap's narrowing by carriers missed our check: for Si in β-Ga₂O₃ and Zn in GaAs, HSE06 gave only about 12% of that inferred from measurements, and the meta-GGAs about 5%. For 11 isovalent dopants in tetrahedral hosts and In₂O₃, HSE06's change of gap, with the lattice free, always had the measured sign, and a median error of 0.02 eV, or 18% (15 to 34% in the meta-GGAs). It missed our check on the differences between one host's dopants. The array's shape matters. For 147 dopants in two shapes of cell, scaled to one concentration, r²SCAN's change of gap differed by a median of 0.012 eV (28% of it), and for one in ten by over 0.04 eV, or more than its own size. The edges are the host's own, at Γ and at 0.88 of the way from Γ to X, and each is the mean of any states that the dopant splits, at one k-point of the cell. Its own states, a split-off one or another valley may lie further into the gap. To that is added the undoped host's change of gap, in r²SCAN, under the strain that would free the doped cell."], "members": [{"member": "1.56% of the Al sites (2.7×10²⁰ cm⁻³)", "r²SCAN": -0.033, "TASK": -0.041, "LAK": -0.039}, {"member": "3.12% of the Al sites (5.4×10²⁰ cm⁻³)", "HSE06": -0.054, "r²SCAN": -0.038, "TASK": -0.047, "LAK": -0.047}, {"member": "6.25% of the Al sites (1.1×10²¹ cm⁻³)", "HSE06": -0.068, "r²SCAN": -0.051, "TASK": -0.064, "LAK": -0.065}], "agreement": {"margin": 0.01, "all methods": {"on_each_member's_sign": {"agree": 3, "disagree": 0}, "on_each_pair's_order": {"agree": 2, "disagree": 0, "too_close_to_tell": 1}}, "TASK against r²SCAN": {"on_each_member's_sign": {"agree": 3, "disagree": 0}, "on_each_pair's_order": {"agree": 2, "disagree": 0, "too_close_to_tell": 1}, "mean_difference": -0.01, "mean_absolute_difference_as_percent_of_the_mean_size": 24.6, "mean_absolute_difference_in_changes_between_members_as_percent_of_their_mean_size": 27.8}, "LAK against r²SCAN": {"on_each_member's_sign": {"agree": 3, "disagree": 0}, "on_each_pair's_order": {"agree": 2, "disagree": 0, "too_close_to_tell": 1}, "mean_difference": -0.00967, "mean_absolute_difference_as_percent_of_the_mean_size": 23.8, "mean_absolute_difference_in_changes_between_members_as_percent_of_their_mean_size": 44.4}, "HSE06 against r²SCAN": {"on_each_member's_sign": {"agree": 2, "disagree": 0}, "on_each_pair's_order": {"agree": 1, "disagree": 0}, "mean_difference": -0.0165, "mean_absolute_difference_as_percent_of_the_mean_size": 37.1, "mean_absolute_difference_in_changes_between_members_as_percent_of_their_mean_size": 7.7}}}, {"quantity": "the Fermi level's depth into the valence band, in eV", "methods_and_checks": ["Plane-wave PAW calculations in VASP 6.6.1 (our patched build) of ordered supercells with the undoped lattice, on r²SCAN's structures (with rVV10 in a layered host), with no spin–orbit coupling. Our own script unfolds their bands onto the host's. The rise of the absorption edge, or of the Fermi level over the valence edge, missed our check: for 10 donors in oxides and GaN, HSE06's was always above the measured one, by a median of 0.24 eV, or 82%, and the meta-GGAs' by 0.23 to 0.29 eV. It had the right order in 39 of the 41 pairs of one lab's samples that differ by over 0.05 eV. Between two shapes of cell, for 120 donors and acceptors in r²SCAN, the dopant's effect on the Fermi level differed by a median of 0.006 eV (2% of its depth), and for one in ten by over 0.04 eV (9%). Its effect on the mass differed by under 4% of the mass for nine in ten."], "members": [{"member": "1.56% of the Al sites (2.7×10²⁰ cm⁻³)", "r²SCAN": 0.109, "TASK": 0.112, "LAK": 0.112}, {"member": "3.12% of the Al sites (5.4×10²⁰ cm⁻³)", "HSE06": 0.173, "r²SCAN": 0.168, "TASK": 0.172, "LAK": 0.172}, {"member": "6.25% of the Al sites (1.1×10²¹ cm⁻³)", "HSE06": 0.264, "r²SCAN": 0.256, "TASK": 0.263, "LAK": 0.262}], "agreement": {"margin": 0.03, "all methods": {"on_each_member's_sign": {"agree": 3, "disagree": 0}, "on_each_pair's_order": {"agree": 3, "disagree": 0}}, "TASK against r²SCAN": {"on_each_member's_sign": {"agree": 3, "disagree": 0}, "on_each_pair's_order": {"agree": 3, "disagree": 0}, "mean_difference": 0.00467, "mean_absolute_difference_as_percent_of_the_mean_size": 2.6, "mean_absolute_difference_in_changes_between_members_as_percent_of_their_mean_size": 2.7}, "LAK against r²SCAN": {"on_each_member's_sign": {"agree": 3, "disagree": 0}, "on_each_pair's_order": {"agree": 3, "disagree": 0}, "mean_difference": 0.00433, "mean_absolute_difference_as_percent_of_the_mean_size": 2.4, "mean_absolute_difference_in_changes_between_members_as_percent_of_their_mean_size": 2.0}, "HSE06 against r²SCAN": {"on_each_member's_sign": {"agree": 2, "disagree": 0}, "on_each_pair's_order": {"agree": 1, "disagree": 0}, "mean_difference": 0.0065, "mean_absolute_difference_as_percent_of_the_mean_size": 3.1, "mean_absolute_difference_in_changes_between_members_as_percent_of_their_mean_size": 3.4}}}, {"quantity": "the holes' optical mass, in free electron masses", "methods_and_checks": ["Plane-wave PAW calculations in VASP 6.6.1 (our patched build) of ordered supercells with the undoped lattice, on r²SCAN's structures (with rVV10 in a layered host), with no spin–orbit coupling. Our own script unfolds their bands onto the host's. The masses missed our check against measured plasma energies: for 10 pairs of host and dopant, HSE06's median error was 32%, and the meta-GGAs' 19 to 34%. In HSE06, Mo in In₂O₃ got no mass, and counts as a miss. P in Ge was within 1%, Sn in In₂O₃ about 10% too light, C in GaAs 45% too heavy, and Nb in SrTiO₃ 65% too light. Two labs' masses for Al in ZnO themselves differ by a factor of 1.8. Between two shapes of cell, for 120 donors and acceptors in r²SCAN, the dopant's effect on the Fermi level differed by a median of 0.006 eV (2% of its depth), and for one in ten by over 0.04 eV (9%). Its effect on the mass differed by under 4% of the mass for nine in ten."], "members": [{"member": "1.56% of the Al sites (2.7×10²⁰ cm⁻³)", "r²SCAN": 0.401, "TASK": 0.399, "LAK": 0.41}, {"member": "3.12% of the Al sites (5.4×10²⁰ cm⁻³)", "HSE06": 0.403, "r²SCAN": 0.41, "TASK": 0.403, "LAK": 0.414}, {"member": "6.25% of the Al sites (1.1×10²¹ cm⁻³)", "HSE06": 0.422, "r²SCAN": 0.431, "TASK": 0.425, "LAK": 0.435}], "agreement": {"margin": 0.03, "all methods": {"on_each_member's_sign": {"agree": 3, "disagree": 0}, "on_each_pair's_order": {"agree": 0, "disagree": 0, "too_close_to_tell": 3}}, "TASK against r²SCAN": {"on_each_member's_sign": {"agree": 3, "disagree": 0}, "on_each_pair's_order": {"agree": 0, "disagree": 0, "too_close_to_tell": 3}, "mean_difference": -0.005, "mean_absolute_difference_as_percent_of_the_mean_size": 1.2, "mean_absolute_difference_in_changes_between_members_as_percent_of_their_mean_size": null}, "LAK against r²SCAN": {"on_each_member's_sign": {"agree": 3, "disagree": 0}, "on_each_pair's_order": {"agree": 0, "disagree": 0, "too_close_to_tell": 3}, "mean_difference": 0.00567, "mean_absolute_difference_as_percent_of_the_mean_size": 1.4, "mean_absolute_difference_in_changes_between_members_as_percent_of_their_mean_size": null}, "HSE06 against r²SCAN": {"on_each_member's_sign": {"agree": 2, "disagree": 0}, "on_each_pair's_order": {"agree": 0, "disagree": 0, "too_close_to_tell": 1}, "mean_difference": -0.008, "mean_absolute_difference_as_percent_of_the_mean_size": 1.9, "mean_absolute_difference_in_changes_between_members_as_percent_of_their_mean_size": null}}}, {"quantity": "the holes' optical mass over that of the undoped host's rigid bands with as many, less one, in %", "methods_and_checks": ["Plane-wave PAW calculations in VASP 6.6.1 (our patched build) of ordered supercells with the undoped lattice, on r²SCAN's structures (with rVV10 in a layered host), with no spin–orbit coupling. Our own script unfolds their bands onto the host's. Between two shapes of cell, for 120 donors and acceptors in r²SCAN, the dopant's effect on the Fermi level differed by a median of 0.006 eV (2% of its depth), and for one in ten by over 0.04 eV (9%). Its effect on the mass differed by under 4% of the mass for nine in ten."], "members": [{"member": "1.56% of the Al sites (2.7×10²⁰ cm⁻³)", "r²SCAN": 3.0, "TASK": 4.0, "LAK": 4.0}, {"member": "3.12% of the Al sites (5.4×10²⁰ cm⁻³)", "HSE06": -1.0, "r²SCAN": 0.0, "TASK": 1.0, "LAK": 0.0}, {"member": "6.25% of the Al sites (1.1×10²¹ cm⁻³)", "HSE06": -2.0, "r²SCAN": -1.0, "TASK": -1.0, "LAK": -1.0}], "agreement": {"margin": 8.0, "all methods": {"on_each_member's_sign": {"agree": 0, "disagree": 0, "too_close_to_tell": 3}, "on_each_pair's_order": {"agree": 0, "disagree": 0, "too_close_to_tell": 3}}, "TASK against r²SCAN": {"on_each_member's_sign": {"agree": 0, "disagree": 0, "too_close_to_tell": 3}, "on_each_pair's_order": {"agree": 0, "disagree": 0, "too_close_to_tell": 3}, "mean_difference": 0.667, "mean_absolute_difference_as_percent_of_the_mean_size": null, "mean_absolute_difference_in_changes_between_members_as_percent_of_their_mean_size": null}, "LAK against r²SCAN": {"on_each_member's_sign": {"agree": 0, "disagree": 0, "too_close_to_tell": 3}, "on_each_pair's_order": {"agree": 0, "disagree": 0, "too_close_to_tell": 3}, "mean_difference": 0.333, "mean_absolute_difference_as_percent_of_the_mean_size": null, "mean_absolute_difference_in_changes_between_members_as_percent_of_their_mean_size": null}, "HSE06 against r²SCAN": {"on_each_member's_sign": {"agree": 0, "disagree": 0, "too_close_to_tell": 2}, "on_each_pair's_order": {"agree": 0, "disagree": 0, "too_close_to_tell": 1}, "mean_difference": -1.0, "mean_absolute_difference_as_percent_of_the_mean_size": null, "mean_absolute_difference_in_changes_between_members_as_percent_of_their_mean_size": null}}}, {"quantity": "the lattice's mean linear strain over the dopants' density, in Å³", "methods_and_checks": ["r²SCAN in VASP 6.6.1 (our patched build): the stress of an ordered supercell, relaxed at the undoped lattice, over the host's stiffness. Against measured lattices, for 17 dopants in Si, Ge, diamond, GaAs, GaSb and two oxides, the median error in the strain over the dopants' density was 0.25 Å³, or 9%, with every sign right, which passed our check. In those oxides, Nb's in SrTiO₃ was 1% too large, and Sn's in In₂O₃ 37% too small. It has no layered host."], "members": [{"member": "1.56% of the Al sites (2.7×10²⁰ cm⁻³)", "r²SCAN": -1.11}, {"member": "3.12% of the Al sites (5.4×10²⁰ cm⁻³)", "r²SCAN": -1.12}, {"member": "6.25% of the Al sites (1.1×10²¹ cm⁻³)", "r²SCAN": -1.17}]}]}